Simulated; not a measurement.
{"formula": "Sr2RuRhSi2", "space_group": "P-4m2", "property": "optical response and colour of a metal", "method": {"name": "r²SCAN", "program": "dft", "known_error": "In our tests on 21 metals, its reflectance near 633 nm missed the measured one by 4 percentage points in the median, but by 19 to 28 in copper, TiN and AuAl₂, and in an earlier test by 38 in VN."}, "notes": ["The spectrum is that of independent particles, without local fields or spin–orbit coupling. The free electrons' damping isn't calculated, but taken as 0.1 eV. The transitions between bands are smeared by 0.1 eV, and their lifetimes, which would smooth peaks and dips, are left out.", "A reflectance is a flat surface's at normal incidence, and the colour is that of its mirror reflection in daylight. They and ε are means over polarisations. The film is free-standing and has that mean ε, and the sunlight is AM1.5G. The sphere is far smaller than the wavelength, and a value for a range is a mean over photon energy.", "These are the figures of the magnetic order that is given, and can change much with that order. The plasma energy and colour can be far off if the moments are false. Local fields would change ε most for light polarised perpendicular to its layers.", "The lowest plasmon is taken as the first energy at which ε₁ rises through zero with an ε₂ under 2, or under 5 if that zero is sharp. The strongest peak of energy loss can lie far higher. Over 8 eV ε₁ often grazes zero, so the plasmon can be many eV wide, and another zero could have counted. Its energy hasn't been tested against measurement."], "caution": "The crystal's structure or ground state is in some doubt; see the notes after the results.", "values": {"unscreened_plasma_energy_of_free_electrons_eV": 2.93, "least_unscreened_plasma_energy_over_polarisations_eV": 2.86, "polarisation_of_plasmon_and_onset": "none, as they are those of the mean ε", "lowest_plasmon_eV": 13.16, "interband_onset_eV": null, "reflectance_percent": {"450 nm": 34, "550 nm": 35, "633 nm": 44, "650 nm": 45}, "permittivity_at_633_nm": {"ε1": -0.26, "ε2": 9.8}, "interband_ε2": {"0.5 eV": 10, "0.75 eV": 17, "1 eV": 25, "1.25 eV": 19, "1.5 eV": 15, "2 eV": 9.2, "3 eV": 7.4, "5 eV": 4.5}, "plasmonic_quality_−ε1/ε2_at_633_nm": 0.03, "colour_CIELAB": {"L*": 66, "a*": 8, "b*": 2, "C*": 8}, "sunlight_absorbed_by_an_opaque_piece_percent": 54, "daylight_through_a_10_nm_film_percent": 46, "width_of_hyperbolic_range_eV": 0.0, "absorption_of_a_small_sphere_in_water_um2_per_um3": {"400 to 700 nm": 23, "700 to 1350 nm": 8.9}, "mean_interband_ε2_from_800_to_2500_nm": 18}, "structure": {"cell": {"a": 4.175, "c": 8.55}, "sites": [["Sr", "2g", 0, 0.5, 0.2993], ["Ru", "1a", 0, 0, 0], ["Rh", "1b", 0.5, 0.5, 0], ["Si", "2g", 0, 0.5, 0.8684]], "relaxed_in": "r²SCAN", "starting_structure": "a calculated one from the Open Quantum Materials Database"}, "ground_state": {"method": "r²SCAN", "program": "dft", "energy_above_hull_meV_per_atom": 0, "magnetic_order": "ferromagnetic"}, "notes_on_the_results": {"notes": ["The free electrons' plasma energy is 2.93 eV (2.9 across c and 3.1 along c). The mean ε₁ first rises through zero at 0.60 eV, but with an ε₂ of 13 that is too damped to count as a plasmon. The lowest zero that is sharp, or has little loss, is the plasmon at 13.16 eV.", "Up to 8 eV, the mean ε₂ of the transitions between bands has a local peak of 26 at 1.0 eV. It is already over 1 at 0.3 eV, the lowest energy that is looked at, so no onset is given. A clear window, in which it stays under 1 just above the plasmon, is looked for only where the plasmon lies under 5 eV.", "At 633 nm, by axis, ε is 0.55 + 12i across c and −1.9 + 4.8i along c. Depending on the polarisation, it reflects 45% across c and 41% along c, a contrast of 3 points by the unrounded values.", "Between 0.5 and 5 eV, a small sphere of it in water absorbs with its most prominent peak at 2.03 eV, where its cross-section for each volume is 24 μm² per μm³ and ε is −1.2 + 4.2i for the polarisation that absorbs most. By 5 eV that cross-section has risen further, to 74. The sphere's plasmon needs ε₁ near −3.5 and a small ε₂.", "From 3.84 eV to 5.25 eV, ε₁ is negative for one polarisation and positive for another, and that is the widest of several such stretches. But to count as hyperbolic it has to be larger in size than ε₂ in both, and no such range is 0.05 eV wide. Within that stretch it comes nearest at 4.48 eV, where ε is −1.7 + 5.4i across c and 3.9 + 5.6i along c.", "The remaining notes are on the crystal's structure and ground state.", "DFT often gives a metal weak moments that the real one lacks, so this one's may not be real."]}, "run_times": {"this_property": ["r²SCAN single point with independent-particle optics (6 atoms, 576 k-points, 94 bands, k·p interpolation between the k-points, spin-polarised): 2.2 min on 4 vCPUs (AMD EPYC)."]}}